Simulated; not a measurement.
{"material": "amorphous Hf₅₇Ba₄₃ oxide", "family": "amorphous high-κ oxides", "design": {"base": "Hf", "second": "Ba", "second_percent": 43, "third": null, "third_percent": 0, "fourth": null, "fourth_percent": 0, "nitrogen": 0}, "nominal_atomic_percent": {"Ba": 16.73, "Hf": 22.18, "O": 61.09}, "method": "One cell of this glass, which learned potentials quenched from the melt and DFT then relaxed. One cell's values scatter about the glass's. Springs kept the hot anions from pairing. So fast a quench leaves more disorder than a real glass has, and the composition may really crystallise or unmix. VASP then calculated the cells in r²SCAN+rVV10 at one k-point, without spin. A cell counts as relaxed if no force is over 0.15 eV/Å. A learned potential proposes how the ions follow a strain or a field, and directions in which it slides are pinned. That can leave one cell's modulus a fifth too high. The moduli are Voigt's averages, an upper bound. Neighbours are counted within 1.32 times the cation's usual distance to its three nearest anions, and their means are over the cations. The mean bond length averages each kind of bond's median. The formation energy is from the elements' crystals and molecules, whose runs had their own cutoff and k-meshes, with no correction. The electrons' responses are plain r²SCAN's. The spectrum is of independent electrons on a finer mesh, with the empty bands raised by HSE06's shift. Tauc's line is fitted where α is 30,000 to 200,000 per cm, and no gap is given where it ends well below the cells' lowest transitions. The index is at 633 nm, from ε∞ in a finite field, with that spectrum's dispersion.", "check_against_measurements": {"summary": "Against measurements on dense films and bulk glasses of oxides and oxynitrides, this method's mean error, and its root-mean-square error in a change, were: density 1% low and 5% (45 cases); Young's modulus 18% low and 21% (29 cases); index 1% high and 3% (34 cases); dielectric constant κ 3% low and 37% (76 cases); Tauc gap 13% low and 23% (31 cases, and 1 with no value). Over amorphous materials of all sorts, they were 1% high and 2% for 50 bond lengths, and 1% high and 13% for 53 coordination numbers. No formation energy or thermal conductivity was compared.", "properties": {"density": {"bar": "met", "least_change_taken_as_resolved": "12%"}, "Young's modulus": {"bar": "missed, with an error in a change of 21% (23% among films), against a bar of 11% and 64% for predicting no change", "least_change_taken_as_resolved": "26%"}, "refractive index": {"bar": "missed, with an error in a change of 4.1% among films, against a bar of 3.5% and 19% for predicting no change", "least_change_taken_as_resolved": "7%"}, "dielectric constant κ": {"bar": "missed, with an error in a change of 37% (45% among films), against a bar of 15% and 90% for predicting no change", "least_change_taken_as_resolved": "57%"}, "Tauc gap": {"bar": "missed, with an error in a change of 23%, against a bar of 9% and 39% for predicting no change", "least_change_taken_as_resolved": "26%"}, "mean bond length": {"bar": "missed, with an error in a change of 2.7% among films, against a bar of 2% and 22% for predicting no change", "least_change_taken_as_resolved": "4%"}, "mean coordination number": {"bar": "missed, with an error in a change of 13% (15% among films), against a bar of 10% and 69% for predicting no change", "least_change_taken_as_resolved": "17%"}}}, "atoms_in_the_cell": {"Ba": 17, "Hf": 22, "O": 61}, "density_g_per_cm3": 7.341, "mean_coordination": 6.359, "mean_bond_length_angstrom": 2.403, "formation_energy_ev_per_atom": -3.548, "static_dielectric_constant": 16.378, "refractive_index": 1.94, "tauc_gap_ev": 5.219, "electronic_dielectric_constant": 3.66, "hse06_gap_between_levels_at_gamma_ev": 4.769, "failures": ["It gave no elastic constants. They came out unstable, which this method's noise can cause."], "structure_from_the_learned_potential": {"cubic_cell_side_angstrom": 11.805, "positions_angstrom": {"Ba": [[9.405, 8.812, 8.869], [6.153, 6.475, 8.432], [9.287, 10.012, 1.244], [9.522, 2.593, 11.555], [2.381, 9.852, 1.832], [3.084, 8.34, 5.289], [0.027, 5.271, 11.296], [2.887, 4.423, 9.003], [0.143, 2.881, 6.531], [3.965, 10.778, 9.494], [4.067, 0.783, 6.535], [6.593, 7.243, 3.801], [2.648, 5.161, 2.897], [10.048, 9.407, 4.792], [0.681, 0.442, 3.491], [0.37, 0.434, 10.042], [5.945, 8.728, 0.442]], "Hf": [[5.414, 5.143, 11.71], [6.888, 10.017, 6.622], [5.059, 4.309, 5.455], [7.209, 3.738, 2.365], [10.579, 4.456, 3.201], [9.805, 4.915, 8.715], [2.954, 7.215, 11.393], [2.122, 1.994, 0.602], [0.904, 10.502, 7.236], [0.776, 7.577, 8.281], [9.37, 0.676, 7.616], [9.133, 1.542, 3.949], [7.576, 11.516, 10.087], [11.727, 6.302, 5.505], [4.199, 1.864, 3.254], [8.492, 6.244, 0.564], [6.347, 2.946, 8.315], [8.257, 4.063, 6.017], [4.803, 2.129, 10.97], [5.565, 10.677, 3.752], [6.611, 0.771, 1.297], [11.67, 7.315, 2.26]], "O": [[8.572, 3.776, 4.019], [6.596, 2.786, 6.279], [11.316, 0.362, 7.333], [2.38, 2.506, 2.548], [7.348, 8.237, 7.11], [8.272, 0.43, 0.084], [5.052, 10.363, 5.818], [1.085, 7.119, 4.064], [5.794, 3.821, 10.08], [1.687, 6.697, 9.889], [6.901, 6.438, 11.048], [8.731, 10.901, 6.705], [4.225, 5.972, 4.865], [0.206, 4.461, 4.661], [2.231, 8.89, 7.607], [5.497, 3.638, 3.418], [2.131, 0.009, 8.007], [6.607, 10.703, 1.891], [3.677, 2.804, 5.078], [6.088, 0.91, 3.43], [10.039, 5.005, 6.546], [10.836, 6.604, 8.956], [1.326, 0.22, 0.978], [9.259, 5.067, 10.655], [7.984, 7.838, 1.671], [4.492, 1.354, 1.241], [4.608, 9.092, 3.081], [3.636, 3.697, 11.709], [6.881, 5.368, 5.53], [6.692, 5.49, 1.594], [5.85, 0.324, 11.1], [4.301, 6.161, 10.22], [9.128, 4.538, 1.597], [1.227, 5.946, 7.052], [2.98, 1.258, 10.697], [8.17, 1.885, 2.209], [3.646, 0.02, 3.81], [4.193, 6.389, 0.973], [4.873, 1.722, 8.881], [9.871, 11.62, 3.63], [6.423, 10.824, 8.445], [10.786, 2.4, 3.388], [11.359, 8.028, 6.564], [10.358, 7.124, 0.689], [0.033, 9.501, 8.852], [10.326, 6.468, 3.817], [0.488, 2.685, 11.584], [1.532, 7.306, 1.053], [11.525, 9.251, 2.482], [1.038, 10.452, 5.305], [7.244, 9.816, 4.558], [7.899, 4.441, 8.077], [0.129, 5.124, 1.987], [9.313, 2.07, 6.007], [7.831, 1.594, 8.771], [3.438, 9.081, 11.344], [6.412, 2.99, 0.619], [9.568, 11.599, 9.437], [7.841, 9.687, 10.724], [4.855, 4.362, 7.481], [10.895, 3.312, 8.869]]}}, "structure_relaxed_by_dft": {"cubic_cell_side_angstrom": 11.786, "positions_angstrom": {"Ba": [[9.389, 8.813, 8.837], [6.195, 6.451, 8.45], [9.282, 9.986, 1.228], [9.518, 2.591, 11.543], [2.378, 9.85, 1.817], [3.044, 8.359, 5.246], [0.025, 5.297, 11.281], [2.893, 4.425, 8.98], [0.214, 2.859, 6.545], [3.952, 10.783, 9.479], [4.071, 0.766, 6.518], [6.56, 7.239, 3.793], [2.636, 5.153, 2.9], [10.012, 9.383, 4.779], [0.665, 0.413, 3.474], [0.358, 0.404, 10.052], [5.935, 8.727, 0.419]], "Hf": [[5.4, 5.133, 11.705], [6.877, 9.983, 6.601], [5.058, 4.305, 5.439], [7.21, 3.74, 2.361], [10.56, 4.439, 3.203], [9.799, 4.9, 8.693], [2.951, 7.209, 11.381], [2.115, 2.01, 0.597], [0.908, 10.489, 7.23], [0.778, 7.568, 8.276], [9.365, 0.693, 7.605], [9.109, 1.542, 3.947], [7.566, 11.506, 10.06], [11.688, 6.284, 5.513], [4.187, 1.865, 3.253], [8.477, 6.238, 0.561], [6.326, 2.943, 8.298], [8.253, 4.05, 6.017], [4.794, 2.124, 10.951], [5.559, 10.661, 3.736], [6.6, 0.775, 1.292], [11.653, 7.296, 2.273]], "O": [[8.561, 3.763, 4.015], [6.585, 2.776, 6.259], [11.299, 0.34, 7.291], [2.366, 2.497, 2.552], [7.368, 8.197, 7.059], [8.258, 0.434, 0.079], [5.038, 10.325, 5.799], [1.078, 7.087, 4.061], [5.775, 3.816, 10.067], [1.694, 6.691, 9.874], [6.888, 6.439, 11.03], [8.7, 10.905, 6.687], [4.207, 5.967, 4.864], [0.184, 4.436, 4.68], [2.237, 8.884, 7.601], [5.481, 3.634, 3.409], [2.125, 0.042, 7.989], [6.592, 10.683, 1.884], [3.663, 2.795, 5.083], [6.082, 0.915, 3.431], [10.015, 5.035, 6.546], [10.824, 6.599, 8.956], [1.291, 0.227, 0.947], [9.243, 5.063, 10.634], [7.961, 7.834, 1.67], [4.485, 1.357, 1.238], [4.609, 9.063, 3.069], [3.623, 3.698, 11.715], [6.872, 5.352, 5.513], [6.683, 5.486, 1.587], [5.84, 0.323, 11.082], [4.301, 6.157, 10.208], [9.11, 4.537, 1.599], [1.216, 5.926, 7.054], [2.969, 1.273, 10.671], [8.155, 1.886, 2.203], [3.649, 0.006, 3.791], [4.189, 6.39, 0.983], [4.869, 1.705, 8.862], [9.828, 11.595, 3.603], [6.405, 10.762, 8.439], [10.767, 2.386, 3.363], [11.334, 8.02, 6.564], [10.339, 7.125, 0.697], [0.044, 9.494, 8.858], [10.303, 6.455, 3.821], [0.491, 2.712, 11.55], [1.521, 7.288, 1.044], [11.524, 9.243, 2.496], [1.072, 10.414, 5.295], [7.239, 9.792, 4.541], [7.897, 4.409, 8.079], [0.13, 5.119, 1.99], [9.307, 2.088, 6.007], [7.806, 1.571, 8.758], [3.421, 9.082, 11.338], [6.395, 2.985, 0.624], [9.561, 11.574, 9.42], [7.841, 9.669, 10.699], [4.869, 4.36, 7.475], [10.839, 3.259, 8.838]]}}, "run_times": ["melt and quench on the learned potential PET-MAD-S 1.6 (with VASP's single points, to correct its pressure), 6 runs (98 to 100 atoms): 6,244 to 13,616 s each on 4 vCPUs (AMD EPYC, Intel Xeon).", "r²SCAN+rVV10 relaxation in VASP, 6 runs (98 to 100 atoms): 515 to 1,794 s each on 16 vCPUs (AMD EPYC).", "r²SCAN response to a field in VASP, 4 runs (98 to 100 atoms): 1,176 to 2,937 s each on 16 vCPUs (AMD EPYC, Intel Xeon).", "r²SCAN+rVV10 force constants in VASP, 4 runs (98 to 100 atoms): 730 to 902 s each on 16 vCPUs (AMD EPYC, Intel Xeon).", "r²SCAN+rVV10 elastic constants in VASP, 5 runs (98 to 100 atoms): 1,312 to 3,896 s each on 16 vCPUs (AMD EPYC, Intel Xeon).", "HSE06 levels in VASP, 4 runs (98 to 100 atoms): 269 to 463 s each on 16 vCPUs (AMD EPYC, Intel Xeon).", "r²SCAN optical spectrum in VASP, 4 runs (98 to 100 atoms): 933 to 1,722 s each on 16 vCPUs (AMD EPYC).", "r²SCAN+rVV10 elastic constants in VASP, with no result: 2,004 s on 16 vCPUs (AMD EPYC)."]}